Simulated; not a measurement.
{"formula": "Ca2NF", "space_group": "Fd-3m", "property": "electronic permittivity and Born charges", "method": {"name": "HSE06 perturbation theory, with the ions held, on the structure from r²SCAN", "program": "dft", "known_error": "In our tests of HSE06 on 19 crystals without moments, the electronic permittivity was typically 2% from the measured one, and at worst 35% too low."}, "notes": ["The indices and the reflectance, at normal incidence, hold well below the gap and above the vibrations, and the polarisability is by Clausius and Mossotti's relation.", "Tensors have x along a and y in the plane of a and b, and a Born tensor is that of the atom at its site's listed position, with a row for each direction of the field.", "The structure's stability wasn't tested in HSE06.", "The remaining notes are on the crystal's structure and ground state.", "The gap in r²SCAN is typically 20 to 30% too narrow, by our tests."], "structure": {"origin_choice": 2, "cell": {"a": 9.93}, "sites": [["Ca", "32e", 0.2396, 0.2396, 0.2396], ["N", "16c", 0, 0, 0], ["F", "16d", 0.5, 0.5, 0.5]], "relaxed_in": "r²SCAN", "starting_structure": "a calculated one from the Open Quantum Materials Database"}, "values": {"electronic_permittivity": 3.77, "refractive_index": 1.94, "principal_refractive_indices": [1.941, 1.941, 1.941], "birefringence": 0.0, "reflectance_below_the_gap": 0.102, "electronic_polarisability_Å3_per_formula_unit": 7.01, "electronic_permittivity_tensor": [[3.77, 0, 0], [0, 3.77, 0], [0, 0, 3.77]], "born_charges_e": [{"site": "Ca", "mean": 2.16, "tensor": [[2.16, -0.12, -0.12], [-0.12, 2.16, -0.12], [-0.12, -0.12, 2.16]]}, {"site": "N", "mean": -2.8, "tensor": [[-2.8, -0.47, -0.47], [-0.47, -2.8, -0.47], [-0.47, -0.47, -2.8]]}, {"site": "F", "mean": -1.52, "tensor": [[-1.52, 0.19, 0.19], [0.19, -1.52, 0.19], [0.19, 0.19, -1.52]]}]}, "ground_state": {"method": "r²SCAN", "program": "dft", "energy_above_hull_meV_per_atom": 0, "magnetic_order": "none"}, "run_times": {"this_property": ["HSE06 single point (16 atoms, 16 k-points): 8 s on 16 vCPUs (AMD EPYC).", "HSE06 DFPT permittivity and Born charges with their ground state (16 atoms, 16 k-points, 32-point k-mesh for the field's response in a reduced basis, 2×2×2 k-mesh for the exact exchange in that response): 9.4 min on 16 vCPUs (AMD EPYC).", "Together these used 2.6 vCPU-hours."]}}